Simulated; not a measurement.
{"formula": "Ba2CaBi2", "space_group": "Cmc2_1", "property": "point defect", "of": {"defect": "interstitial H"}, "method": {"name": "r²SCAN+rVV10 supercell at one k-point, searched from several starting structures in PBEsol, corrected for its size, and set against HSE06's band edges", "program": "VASP 6.6.1, with our DFT code for the band edges and the permittivity, and pydefect 0.10.1 for the correction", "known_error": "Hydrogen's levels were 0.07 eV from measured ones on average in eight semiconductors; formation energies were 0.5 eV off for Schottky and Frenkel pairs, nearly all in halides, and a like calculation of neutral oxygen vacancies was 0.8 eV off."}, "notes": ["Charges from +1 to −1 were calculated, in a supercell of 50 atoms whose images lie 13.2 Å apart. There, at one mean-value k-point, away from Γ, VASP relaxed twelve defect structures with PBEsol, and then, with r²SCAN+rVV10, the best at each charge that the defect held. A relaxation stops, often at its first step in the second functional, once it is predicted to gain under 4 meV more in the first or 8 meV in the second, and that gain is counted. One that runs out of steps may have up to 50 meV left. The size correction (after Kumagai and Oba) uses a static permittivity of 14.4 to 15.3 by axis.", "H₂ is taken as no richer than at 1000 K and 1 bar, and all else is at 0 K.", "Only its likeliest places were calculated, so a lower one may have been missed. Only the nearest neighbours are listed, so longer bonds may be left out.", "The remaining notes are on the crystal's structure and ground state.", "Without spin–orbit coupling, the gap in r²SCAN+rVV10 of a compound of Pb, Bi or Po can be far wider than the real one, as it is in PbTe and Bi₂Te₃.", "With spin–orbit coupling a gap in r²SCAN+rVV10 is usually too narrow, so it needn't be nearer the real one than the gap without."], "values": {"host_band_gap_eV": 1.36, "stable_charges": [1, -1], "transition_levels": [{"charges": "+1/-1", "above_valence_band_eV": 0.42, "below_conduction_band_eV": 0.94}], "formation_energy_with_fermi_level_at_valence_band_top_eV": {"+1": 0.81, "-1": 1.65}, "formation_energy_with_fermi_level_in_mid_gap_eV": 0.97, "growth_for_these_energies": {"favours_the_defect": "most", "chemical_potentials_from_elements_at_0_K_eV": {"H": -0.76}, "in_equilibrium_with": ["solid Ba₃Bi₂ (structure by analogy)", "solid Ba₄Bi₃ (structure by analogy)", "solid Ba₂BiH from Alexandria"]}}, "structure": {"cell": {"a": 5.169, "b": 19.292, "c": 8.694}, "sites": [["Ba", "4a", 0, 0.0361, 0], ["Ba", "4a", 0, 0.2018, 0.3338], ["Ca", "4a", 0, 0.404, 0.1521], ["Bi", "4a", 0, 0.1762, 0.7428], ["Bi", "4a", 0, 0.438, 0.7903]], "relaxed_in": "r²SCAN+rVV10", "starting_structure": "a calculated one from the Alexandria database"}, "ground_state": {"method": "r²SCAN+rVV10", "program": "our DFT code", "energy_above_hull_meV_per_atom": 1, "magnetic_order": "none"}, "notes_on_the_results": {"notes": ["Aligned by the mean electrostatic potential, HSE06's valence-band top lies 0.15 eV below r²SCAN+rVV10's, and its conduction-band bottom 0.11 eV above r²SCAN+rVV10's, whose gap is 1.11 eV with the supercell's settings. These values leave out spin–orbit coupling, which narrows the ground state's gap by 0.37 eV. Unless it is said below, a deep level stays put while those edges move, so its depth changes by that edge's shift.", "The level (+1/−1) takes more than one electron at once (negative U), and there the charge 0 lies 0.22 eV higher with its hole self-trapped (and its self-interaction taken out).", "At a charge of +1, it has 1 Bi at 1.94 Å. At a charge of −1, it has 1 Ca at 2.28 Å and 3 Ba at 2.71 to 2.88 Å.", "These energies put the crystal 1 meV per atom above its competing phases of other formulas, which is within the functional's error, so it is taken as level with them, which narrows the chemical potentials' range or fixes them. From H₂ gas at 1000 K and 1 bar, whatever else that would form, H⁺ costs 0.76 eV with the Fermi level at the valence-band top.", "The following capture's numbers are only for information, and aren't settled, since one of its two states is never stable. At a charge of 0 the defect can capture an electron from the conduction-band bottom, which frees 1.17 eV. The atoms then move, by 7.3 amu^½ Å in mass-weighted distance, and give 0.77 eV to phonons, so the emission peaks at 0.40 eV. Of that relaxation, 0.08 eV is the correction for the cell's size, mostly for the ions' polarisation beyond it. The motion and its forces are only those within the cell. By the forces that set off that motion, the phonons' mean energy is 50 meV, and so the Huang–Rhys factor is 15. That makes the band 0.46 eV wide at half its height in the cold, and 0.53 eV at 300 K. The two states' parabolas cross 0.05 eV up, which is the classical barrier to capture without light. Any error in HSE06's gap passes into these energies. This capture is at the level (0/−1), 0.20 eV above the valence-band top and 1.17 eV below the conduction-band bottom. That isn't among the levels above, since the state at a charge of 0 misses being stable by 0.22 eV where it comes nearest. In that state the hole traps itself. 47% of its orbital is on one Bi, with 10% on one H nearby. The Bi's 2 bonds to Ca, of 3.09 to 3.17 Å, lengthen by 0.03 Å, and its 4 bonds to Ba, of 3.40 to 3.61 Å, lengthen by between 0.04 and 0.08 Å. Farther out, one H at 3.48 Å moves most, by 0.92 Å inwards.", "With the Fermi level at the valence-band top, the formation energy is 1.46 eV at a charge of 0. By these runs that charge is never stable."]}, "run_times": {"this_property": ["Our DFT code, r²SCAN single point, 2 runs (10 atoms): 14 s (24 k-points) and 33 s (120 k-points) on 4 vCPUs (AMD EPYC).", "Our DFT code, r²SCAN single point with band energies, 2 runs (10 atoms, 24 k-points): 16 s (bands at 8 k-points) and 36 s (bands at 49 k-points) on 4 vCPUs (AMD EPYC).", "Our DFT code, HSE06 single point with band energies (10 atoms, 48 k-points, bands at 1 k-point): 1.8 min on 32 vCPUs (AMD EPYC).", "Our DFT code, r²SCAN single point with band energies (10 atoms, 48 k-points, bands at 4 k-points): 19 s on 4 vCPUs (AMD EPYC).", "Our DFT code, r²SCAN DFPT Γ-point phonons, permittivity and Born charges with their ground state (10 atoms, 48 k-points, 324-point k-mesh for the density and further k-points of its own for the field's response): 2.6 min on 16 vCPUs (AMD EPYC).", "pydefect, finite-size charge corrections, 15 runs: 2 to 4 s each on 4 vCPUs (AMD EPYC), summing to 34 s.", "Its runs, timed or not, include those on the perfect crystal, and any on an element, but not those behind its hull of competing phases."]}}